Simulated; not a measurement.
{"formula": "BiNiSbO6", "space_group": "P4_2nm", "property": "lattice thermal conductivity", "of": {"temperature_K": 300}, "method": {"name": "the phonons' Boltzmann equation with three-phonon, four-phonon and isotope scattering but none by spins, and wave-like tunnelling between branches, on forces from r²SCAN+U", "program": "The DFT code, phono3py 4.13 and FourPhonon 1.3, with our own scripts for the force constants", "known_error": "In our test of r²SCAN near 300 K on 44 crystals that are bonded in three dimensions, it lay typically 13% above single crystals' measured values and 50% above polycrystals', and one in ten was off by a factor of 2. None of those was a metal or a magnet, or held hydrogen."}, "notes": ["Bi and Sb are ordered here on sites with like surroundings, over which a real sample may mix them at random. The conductivity is the ordered model's. Scattering by disorder is left out, so the disordered alloy's may be several times lower, above all where it mixes unlike masses.", "The conductivity is a mean over directions, for the perfect lattice as it is at 0 K, whether or not that survives to this temperature.", "The strongest bonds set the cubic forces' share, which says little of a loosely held atom.", "The carriers' medians are weighted by the heat that each mode carries, and that of the free path needn't be the product of the other two. These medians follow whichever modes still carry the heat, so more scattering can raise them.", "Branches are counted from the lowest at each wavevector.", "The phonons' mesh has 405 wavevectors, and a listed mode's share of the heat is that of all its equivalent wavevectors together. The modes nearest Γ also stand for the longer waves that the mesh misses, so their shares, and those of the lowest frequencies, depend on the mesh.", "Tunnelling between branches is in the conductivity, and is left out of the shares of the heat and of the medians.", "The heat capacity and the diffusivity too are the vibrations' alone.", "Wavevectors q are in the reciprocal axes of the conventional cell.", "The vibrations are calculated without spin–orbit coupling, which can shift them with such heavy atoms.", "The remaining notes are on the crystal's structure and ground state.", "In our tests on oxides of divalent Mn or Ni, the gap in r²SCAN with a U was mostly too narrow, by up to 1.8 eV.", "r²SCAN+U can choose the wrong magnetic order, or give one to a crystal that really has none."], "caution": "Some of these results are doubtful; see the notes after them.", "values": {"conductivity_W_per_m_K": 15, "conductivity_by_axis_W_per_m_K": {"a": 15, "b": 15, "c": 16}, "isotopically_pure_conductivity_W_per_m_K": 16, "conductivity_in_100_nm_grains_W_per_m_K": 8.4, "conductivity_by_axis_within_one_100_nm_grain_W_per_m_K": {"a": 8.7, "b": 8.7, "c": 7.9}, "frequency_below_which_heat_is_carried_in_100_nm_grains_cm-1": {"50%": 90, "90%": 219}, "percent_of_heat_by_the_lowest_three_branches_in_100_nm_grains": 54, "lattice_thermal_diffusivity_mm2_per_s": 5.8, "isochoric_heat_capacity_MJ_per_m3_K": 2.65, "heat_carriers": {"median_free_path_nm": 75, "median_speed_km_per_s": 3.1, "median_lifetime_ps": 21, "percent_of_heat_capacity_that_carries_half_the_heat": 1.1}, "frequency_below_which_heat_is_carried_cm-1": {"50%": 68, "90%": 152}, "percent_of_heat_by_frequency_cm-1": {"0 to 50": 31, "50 to 75": 23, "75 to 100": 19, "100 to 125": 12, "125 to 150": 5, "150 to 175": 2, "175 to 200": 2, "200 to 225": 2, "225 to 250": 2, "over 250": 3}, "percent_of_heat_by_branch": {"1": 29, "2": 19, "3": 20, "4": 7, "5": 10, "6": 3, "7 to 54": 13}, "modes_that_carry_the_most_heat": [{"branch": 3, "at": "q = (1/9, 0, 1/5)", "equivalent_wavevectors": 8, "frequency_cm-1": 64, "speed_km_per_s": 6.0, "lifetime_ps": 36, "percent_of_heat": 5.1}, {"branch": 3, "at": "q = (0, 0, 1/5)", "equivalent_wavevectors": 2, "frequency_cm-1": 49, "speed_km_per_s": 6.8, "lifetime_ps": 77, "percent_of_heat": 3.7}, {"branch": 1, "at": "q = (1/9, 0, 0)", "equivalent_wavevectors": 4, "frequency_cm-1": 25, "speed_km_per_s": 3.2, "lifetime_ps": 140, "percent_of_heat": 3.5}, {"branch": 3, "at": "q = (1/9, 0, 0)", "equivalent_wavevectors": 4, "frequency_cm-1": 41, "speed_km_per_s": 5.2, "lifetime_ps": 51, "percent_of_heat": 3.4}, {"branch": 1, "at": "q = (1/9, 0, 1/5)", "equivalent_wavevectors": 8, "frequency_cm-1": 33, "speed_km_per_s": 3.1, "lifetime_ps": 69, "percent_of_heat": 2.7}, {"branch": 1, "at": "q = (1/9, 1/9, 1/5)", "equivalent_wavevectors": 8, "frequency_cm-1": 33, "speed_km_per_s": 2.7, "lifetime_ps": 83, "percent_of_heat": 2.2}, {"branch": 1, "at": "q = (2/9, 1/9, 1/5)", "equivalent_wavevectors": 16, "frequency_cm-1": 52, "speed_km_per_s": 3.4, "lifetime_ps": 32, "percent_of_heat": 2.2}, {"branch": 2, "at": "q = (1/9, 0, 1/5)", "equivalent_wavevectors": 8, "frequency_cm-1": 42, "speed_km_per_s": 4.1, "lifetime_ps": 33, "percent_of_heat": 2.2}], "heat_capacity_weighted_anharmonic_linewidth_percent_of_frequency": 1.0, "cubic_forces_at_classical_thermal_displacements_percent_of_harmonic": 14, "four_phonon_percent_of_heat_carrying_phonons_scattering": 4, "tunnelling_percent_of_conductivity": 2}, "structure": {"cell": {"a": 4.747, "c": 9.491}, "sites": [["Bi", "2a", 0, 0, 0], ["Ni", "2a", 0, 0, 0.3317], ["Sb", "2a", 0, 0, 0.6653], ["O", "4c", 0.1871, 0.1871, 0.5035], ["O", "4c", 0.1943, 0.1943, 0.8246], ["O", "4c", 0.2021, 0.2021, 0.1684]], "relaxed_in": "r²SCAN+U (U = 2.4 eV on Ni)", "starting_structure": "a calculated one from the Alexandria database"}, "ground_state": {"method": "r²SCAN+U", "program": "dft", "energy_above_hull_meV_per_atom": 17, "magnetic_order": "antiferromagnetic"}, "notes_on_the_results": {"notes": ["The force constants were fitted to the forces in 40 randomly displaced supercells, without the long-range forces of Born charges, which couldn't be calculated.", "The forces are those of the antiferromagnetic state that was calculated, at 0 K. Its spins then have less symmetry than the crystal, so the fit averages the force constants over their domains, and misses the harmonic forces by 1.6%. Heat that the spins carry is left out, and so is their scattering of phonons. That scattering would lower the lattice's part, above all where the spins are disordered. In our test at 300 K, MnF₂, MnO and MnTe, and NiO and Fe₂O₃ with a U, came out at 0.7 to 1.4 times their measured conductivities, but Cr₂O₃ at 3.4 times.", "The conductivity would be 4% higher without four-phonon scattering, and unchanged in the relaxation-time approximation.", "Our own correction for the longest sound waves, which phono3py's mesh samples poorly, gives 13% of the conductivity.", "The grains' walls are taken to scatter every phonon. The conductivity in grains includes 0.26 W/(m K) of tunnelling, which was calculated again with the walls' scattering added to the modes' widths. The values by axis within one grain include tunnelling.", "By the fitted force constants, the lowest optical mode at Γ is 81 cm⁻¹, moving the atoms mostly perpendicular to c, with 71% of its kinetic energy on Bi and 22% on Sb; and the lowest mode of the waves that double the cell, at Z, is 53 cm⁻¹, moving the atoms mostly perpendicular to c, with 54% of its kinetic energy on Bi, 23% on Sb and 14% on O. A mode can be low because its atoms are heavy, so these shares needn't show which atom is held most loosely.", "A separate calculation of its harmonic spectrum, by frozen waves, found no imaginary mode at its own wavevectors.", "The remaining notes are on the crystal's structure and ground state.", "The ground state's band edges weren't searched for again with spin–orbit coupling, so its gap with that may be too wide."]}, "run_times": {"this_property": ["Drawing of randomly displaced supercells: 4 s on 4 vCPUs (AMD EPYC).", "r²SCAN+U single point, 44 runs (spin-polarised): from 42 s (144 atoms, 4 k-points) to 4.5 min (180 atoms, 2×2×2 k-mesh) on 16 vCPUs, summing to 85 min.", "PBEsol+U single point, 2 runs (36 atoms, 24 k-points, spin-polarised): 29 to 42 s each on 4 vCPUs (AMD EPYC).", "PBEsol+U single point (36 atoms, 224 k-points, spin-polarised): 74 s on 16 vCPUs (AMD EPYC).", "PBEsol+U search for the lowest filling of the orbitals (36 atoms, 12 k-points, spin-polarised, light settings): 40 s on 4 vCPUs (AMD EPYC).", "PBEsol+U relaxation, 2 runs (36 atoms, spin-polarised): 43 s (90 k-points, 2 steps) and 45 s (54 k-points, 6 steps) on 16 vCPUs (AMD EPYC).", "PBEsol+U single point with band energies, 2 runs (36 atoms, 224 k-points, spin-polarised): 66 s (bands at 5 k-points) and 3.2 min (bands at 175 k-points) on 16 vCPUs (AMD EPYC).", "phono3py and FourPhonon, phonon Boltzmann transport with three-phonon scattering and randomly sampled four-phonon processes, after a fit of force constants to given forces (18 atoms, 405 three-phonon q-points): 2.3 min on 16 vCPUs (AMD EPYC).", "Together these used 25 vCPU-hours."]}}